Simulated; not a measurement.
{"formula": "La2ScZrO", "space_group": "P4/mmm", "property": "magnetic moments under pressure", "method": {"name": "r²SCAN, from cells of slightly less and more volume with the shape and atoms relaxed, at 0 K", "program": "dft", "known_error": "In our tests of r²SCAN on three strongly magnetic metals, the net moment's fall with pressure was within 12% of the measured one in two of them, but three times too small in YFe₂, and in 29 crystals whose d ln m/d ln V was 1 or more, another meta-GGA found no magnetic order in half, and typically differed by a factor of two in the rest."}, "caution": "The crystal's structure or ground state is in some doubt; see the notes after the results.", "values": {"log_moment_slope_with_log_volume": 2.68, "hydrostatic_bulk_modulus_GPa": 63.1}, "structure": {"cell": {"a": 5.333, "c": 4.192}, "sites": [["La", "2e", 0, 0.5, 0.5], ["Sc", "1a", 0, 0, 0], ["Zr", "1c", 0.5, 0.5, 0], ["O", "1b", 0, 0, 0.5]], "relaxed_in": "r²SCAN", "starting_structure": "a calculated one from the Alexandria database"}, "ground_state": {"method": "r²SCAN", "program": "dft", "energy_above_hull_meV_per_atom": 70, "magnetic_order": "antiferromagnetic"}, "notes_on_the_results": {"notes": ["With 2% less and more volume (steps of 0.02 in ln V), and the shape and atoms relaxed, in the same magnetic order, the pressure changes by +1.31 and −1.22 GPa, which is a bulk modulus of 63.1 GPa. Each 1% of volume changes a by 0.42% and c by 0.15%.", "The integral of the spin density's size, which is 0.40 μB per atom, changes by −5.48% when squeezed and by +5.22% when stretched, so d ln m/d ln V is 2.68.", "The remaining notes are on the crystal's structure and ground state.", "Only some starts reach its moments, and DFT often gives such a metal moments that the real one lacks, so this one's may not be real."]}, "run_times": {"this_property": ["r²SCAN relaxation in a fixed cell, 5 runs (10 atoms, 384 k-points, spin-polarised, 1 step): 20 to 27 s each on 16 vCPUs (Intel Xeon), summing to 2.0 min."]}}